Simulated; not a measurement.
{"material": "amorphous Al₄₀Zn₃₇Si₂₃ oxide", "family": "silicate glasses and oxynitrides", "design": {"base": "Al", "second": "Si", "second_percent": 23, "third": "Zn", "third_percent": 37, "fourth": null, "fourth_percent": 0, "nitrogen": 0}, "nominal_atomic_percent": {"Al": 16.46, "O": 58.85, "Si": 9.47, "Zn": 15.23}, "method": "One cell of this glass, which learned potentials quenched from the melt and DFT then relaxed. One cell's values scatter about the glass's. Springs kept the hot anions from pairing. So fast a quench leaves more disorder than a real glass has, and the composition may really crystallise or unmix. VASP then calculated the cells in r²SCAN+rVV10 at one k-point, without spin. A cell counts as relaxed if no force is over 0.15 eV/Å. A learned potential proposes how the ions follow a strain or a field, and directions in which it slides are pinned. That can leave one cell's modulus a fifth too high. The moduli are Voigt's averages, an upper bound. Neighbours are counted within 1.32 times the cation's usual distance to its three nearest anions, and their means are over the cations. The mean bond length averages each kind of bond's median. The formation energy is from the elements' crystals and molecules, whose runs had their own cutoff and k-meshes, with no correction. The electrons' responses are plain r²SCAN's. The spectrum is of independent electrons on a finer mesh, with the empty bands raised by HSE06's shift. Tauc's line is fitted where α is 30,000 to 200,000 per cm, and no gap is given where it ends well below the cells' lowest transitions. The index is at 633 nm, from ε∞ in a finite field, with that spectrum's dispersion.", "check_against_measurements": {"summary": "Against measurements on dense films and bulk glasses of oxides and oxynitrides, this method's mean error, and its root-mean-square error in a change, were: density 1% low and 5% (45 cases); Young's modulus 18% low and 21% (29 cases); index 1% high and 3% (34 cases); dielectric constant κ 3% low and 37% (76 cases); Tauc gap 13% low and 23% (31 cases, and 1 with no value). Over amorphous materials of all sorts, they were 1% high and 2% for 50 bond lengths, and 1% high and 13% for 53 coordination numbers. No formation energy or thermal conductivity was compared.", "properties": {"density": {"bar": "met", "least_change_taken_as_resolved": "12%"}, "Young's modulus": {"bar": "missed, with an error in a change of 21% (23% among films), against a bar of 11% and 64% for predicting no change", "least_change_taken_as_resolved": "26%"}, "refractive index": {"bar": "missed, with an error in a change of 4.1% among films, against a bar of 3.5% and 19% for predicting no change", "least_change_taken_as_resolved": "7%"}, "dielectric constant κ": {"bar": "missed, with an error in a change of 37% (45% among films), against a bar of 15% and 90% for predicting no change", "least_change_taken_as_resolved": "45%"}, "Tauc gap": {"bar": "missed, with an error in a change of 23%, against a bar of 9% and 39% for predicting no change", "least_change_taken_as_resolved": "26%"}, "mean bond length": {"bar": "missed, with an error in a change of 2.7% among films, against a bar of 2% and 22% for predicting no change", "least_change_taken_as_resolved": "4%"}, "mean coordination number": {"bar": "missed, with an error in a change of 13% (15% among films), against a bar of 10% and 69% for predicting no change", "least_change_taken_as_resolved": "17%"}}}, "atoms_in_the_cell": {"Al": 16, "O": 57, "Si": 9, "Zn": 15}, "density_g_per_cm3": 3.739, "youngs_modulus_gpa": 92.379, "mean_coordination": 4.375, "mean_bond_length_angstrom": 1.852, "formation_energy_ev_per_atom": -2.625, "static_dielectric_constant": 9.93, "refractive_index": 1.713, "bulk_modulus_gpa": 87.473, "shear_modulus_gpa": 34.887, "electronic_dielectric_constant": 2.879, "hse06_gap_between_levels_at_gamma_ev": 4.303, "failures": [], "structure_from_the_learned_potential": {"cubic_cell_side_angstrom": 10.497, "positions_angstrom": {"Al": [[8.146, 3.464, 3.005], [0.206, 3.788, 3.644], [6.941, 4.091, 8.339], [1.586, 5.739, 1.793], [9.184, 3.934, 10.419], [1.268, 6.824, 6.479], [0.338, 7.735, 3.229], [5.667, 9.183, 0.447], [2.374, 9.637, 4.715], [2.421, 0.794, 7.359], [9.698, 5.135, 7.654], [6.531, 2.863, 0.593], [3.019, 6.577, 4.601], [10.215, 6.849, 10.397], [6.421, 8.036, 6.88], [2.766, 1.996, 4.221]], "O": [[5.408, 4.102, 1.154], [8.076, 4.64, 7.167], [0.144, 3.622, 7.527], [10.105, 6.321, 6.465], [2.355, 5.572, 5.859], [9.553, 2.449, 3.408], [8.532, 4.379, 1.465], [7.692, 3.169, 9.721], [4.578, 5.788, 4.29], [5.875, 7.498, 0.127], [4.777, 8.183, 3.937], [4.217, 0.966, 7.36], [3.359, 7.739, 9.635], [1.923, 0.631, 5.618], [2.356, 2.66, 8.129], [1.267, 9.212, 3.427], [2.547, 9.654, 8.089], [4.651, 9.799, 1.731], [10.404, 8.491, 9.785], [5.492, 3.262, 7.713], [3.366, 5.355, 1.66], [7.159, 10.073, 0.297], [1.769, 6.595, 3.364], [9.275, 7.774, 3.948], [6.54, 5.466, 9.377], [6.623, 10.012, 3.426], [3.658, 5.182, 9.297], [9.485, 10.078, 1.834], [1.881, 0.425, 0.374], [0.678, 0.944, 8.142], [9.423, 4.961, 3.899], [3.858, 0.03, 4.119], [9.659, 5.356, 9.432], [8.914, 0.425, 5.372], [2.288, 8.04, 5.534], [8.389, 7.16, 0.204], [3.836, 3.025, 3.069], [7.18, 2.213, 2.056], [6.728, 6.736, 2.801], [0.986, 4.123, 2.107], [4.036, 2.733, 5.512], [3.131, 2.88, 0.547], [4.752, 8.227, 7.365], [5.36, 1.843, 10.195], [1.574, 6.627, 8.138], [7.35, 7.731, 8.318], [0.107, 2.82, 10.061], [7.045, 9.468, 6.121], [1.382, 3.116, 4.811], [1.588, 1.395, 3.002], [6.643, 6.9, 5.498], [7.009, 4.099, 4.202], [10.45, 6.827, 1.722], [7.873, 0.775, 7.928], [6.428, 1.539, 5.884], [1.471, 6.141, 0.046], [4.784, 9.827, 9.538]], "Si": [[2.547, 6.351, 9.343], [5.044, 9.709, 3.332], [5.812, 6.86, 4.068], [7.624, 0.488, 6.379], [5.082, 2.078, 6.604], [3.893, 8.853, 8.55], [3.87, 3.814, 1.662], [0.706, 2.508, 8.565], [7.138, 6.946, 9.69]], "Zn": [[7.854, 0.466, 2.154], [0.847, 10.405, 1.965], [5.19, 3.858, 4.286], [2.002, 3.858, 6.466], [4.895, 5.838, 0.272], [8.893, 9.216, 0.215], [8.15, 5.382, 5.312], [0.007, 1.239, 4.602], [1.324, 2.368, 1.224], [8.195, 9.183, 4.436], [8.578, 6.277, 2.5], [3.985, 3.226, 9.191], [3.774, 0.789, 0.405], [1.065, 9.891, 9.439], [6.542, 0.662, 9.193]]}}, "structure_relaxed_by_dft": {"cubic_cell_side_angstrom": 10.46, "positions_angstrom": {"Al": [[8.119, 3.472, 3.026], [0.216, 3.763, 3.623], [6.922, 4.053, 8.302], [1.57, 5.721, 1.797], [9.157, 3.908, 10.384], [1.255, 6.803, 6.463], [0.316, 7.689, 3.238], [5.657, 9.17, 0.449], [2.36, 9.598, 4.698], [2.406, 0.774, 7.325], [9.666, 5.104, 7.624], [6.525, 2.883, 0.62], [3.007, 6.558, 4.6], [10.177, 6.815, 10.359], [6.413, 8.005, 6.855], [2.77, 1.964, 4.193]], "O": [[5.392, 4.114, 1.165], [8.055, 4.607, 7.134], [0.159, 3.608, 7.491], [10.052, 6.29, 6.422], [2.362, 5.557, 5.87], [9.522, 2.425, 3.385], [8.467, 4.352, 1.452], [7.672, 3.141, 9.688], [4.554, 5.767, 4.275], [5.859, 7.491, 0.092], [4.742, 8.17, 3.936], [4.202, 0.926, 7.314], [3.335, 7.724, 9.626], [1.898, 0.628, 5.586], [2.355, 2.614, 8.11], [1.26, 9.158, 3.416], [2.537, 9.602, 8.047], [4.626, 9.774, 1.73], [10.343, 8.451, 9.733], [5.472, 3.235, 7.682], [3.349, 5.358, 1.668], [7.143, 10.064, 0.296], [1.741, 6.549, 3.379], [9.212, 7.714, 3.955], [6.516, 5.424, 9.341], [6.606, 9.987, 3.418], [3.648, 5.176, 9.251], [9.45, 10.005, 1.865], [1.874, 0.421, 0.344], [0.664, 0.917, 8.089], [9.39, 4.929, 3.86], [3.839, 0.069, 4.113], [9.63, 5.324, 9.4], [8.894, 0.429, 5.34], [2.268, 8.017, 5.53], [8.356, 7.109, 0.222], [3.836, 3.0, 3.06], [7.126, 2.22, 2.098], [6.67, 6.739, 2.75], [0.972, 4.102, 2.08], [4.0, 2.732, 5.506], [3.109, 2.887, 0.542], [4.75, 8.167, 7.358], [5.348, 1.867, 10.18], [1.532, 6.62, 8.126], [7.37, 7.678, 8.269], [0.095, 2.787, 10.024], [7.016, 9.45, 6.114], [1.389, 3.096, 4.782], [1.599, 1.372, 2.969], [6.626, 6.888, 5.466], [6.989, 4.131, 4.208], [10.414, 6.805, 1.718], [7.851, 0.829, 7.891], [6.401, 1.538, 5.829], [1.46, 6.111, 0.055], [4.773, 9.813, 9.505]], "Si": [[2.529, 6.334, 9.312], [5.025, 9.697, 3.331], [5.78, 6.841, 4.044], [7.604, 0.504, 6.345], [5.06, 2.057, 6.576], [3.887, 8.823, 8.529], [3.852, 3.81, 1.663], [0.694, 2.479, 8.522], [7.121, 6.901, 9.643]], "Zn": [[7.86, 0.502, 2.163], [0.858, 10.34, 1.936], [5.181, 3.844, 4.275], [2.074, 3.815, 6.432], [4.869, 5.851, 0.299], [8.851, 9.175, 0.227], [8.175, 5.443, 5.3], [0.028, 1.228, 4.587], [1.31, 2.342, 1.21], [8.168, 9.158, 4.407], [8.516, 6.259, 2.459], [3.976, 3.224, 9.166], [3.763, 0.801, 0.409], [1.055, 9.828, 9.384], [6.53, 0.699, 9.166]]}}, "run_times": ["melt and quench on the learned potential PET-MAD-S 1.6 (with VASP's single points, to correct its pressure), 4 runs (97 atoms): 2,780 to 3,636 s each on 16 vCPUs (AMD EPYC).", "r²SCAN+rVV10 relaxation in VASP, 6 runs (97 to 100 atoms): 471 to 1,253 s each on 16 vCPUs (AMD EPYC, Intel Xeon).", "r²SCAN response to a field in VASP, 4 runs (97 to 100 atoms): 1,346 to 1,920 s each on 16 vCPUs (AMD EPYC).", "r²SCAN+rVV10 force constants in VASP, 4 runs (97 to 100 atoms): 990 to 1,783 s each on 16 vCPUs (AMD EPYC, Intel Xeon).", "r²SCAN+rVV10 elastic constants in VASP, 6 runs (97 to 100 atoms): 1,698 to 2,386 s each on 16 vCPUs (AMD EPYC, Intel Xeon).", "HSE06 levels in VASP, 4 runs (97 to 100 atoms): 141 to 245 s each on 16 vCPUs (AMD EPYC, Intel Xeon).", "r²SCAN optical spectrum in VASP, 4 runs (97 to 100 atoms): 682 to 1,689 s each on 16 vCPUs (AMD EPYC, Intel Xeon).", "melt and quench on the learned potential PET-MAD-S 1.6 (with VASP's single points, to correct its pressure), 2 runs (100 atoms): 8,815 to 9,581 s each on 4 vCPUs (AMD EPYC)."]}